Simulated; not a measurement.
{"formula": "BiVO4", "space_group": "I4_1/a", "property": "surface energy and band edges", "of": {"face": "(1 0 1)", "termination": "Bi, with O at 0.15 Å beneath it as cut"}, "method": {"name": "r²SCAN on a slab, with HSE06 for the band edges that are marked so", "program": "dft", "known_error": "In our tests on ten faces, ionisation energies were on average 0.4 eV off in HSE06 and 0.8 in r²SCAN, and up to 1.1 and 1.7 too low (MgO), and seven faces' affinities 0.3 and 0.4 eV off on average, and up to 0.9 and 1.2; the surface energy is untested."}, "notes": ["The cut breaks 18.4 Bi–O (2.43 to 2.47 Å) bonds per nm², for the two new faces together.", "The slab is bare and stoichiometric. A learned potential (PET-OMat) chose its cut and starting positions, from which r²SCAN relaxed it, with its middle held. A reconstruction may have been missed.", "The remaining notes are on the crystal's structure and ground state.", "With spin–orbit coupling a gap in r²SCAN is usually too narrow, so it needn't be nearer the real one than the gap without."], "structure": {"origin_choice": 2, "cell": {"a": 5.121, "c": 11.621}, "sites": [["Bi", "4a", 0, 0.25, 0.125], ["V", "4b", 0, 0.25, 0.625], ["O", "16f", 0.1391, 0.0011, 0.7037]], "relaxed_in": "r²SCAN", "starting_structure": "a measured one from the Crystallography Open Database", "slab": {"atoms": 60, "thickness_A": 23.4, "surface_cell": {"a": 5.12, "b": 6.85, "gamma": 112.0}}}, "values": {"surface_energy_J_per_m2": 0.44, "ionisation_energy_eV": 6.09, "electron_affinity_eV": 3.67, "ionisation_energy_hse06_eV": 6.55, "electron_affinity_hse06_eV": 3.26, "gap_at_face_eV": 2.42, "tensile_surface_stress_averaged_over_directions_N_per_m": 0.2, "outer_atoms_move_out_from_slab_middle_A": {"Bi": -0.21}}, "ground_state": {"method": "r²SCAN", "program": "dft", "energy_above_hull_meV_per_atom": 0, "magnetic_order": "none"}, "notes_on_the_results": {"notes": ["The values leave out spin–orbit coupling, which takes the crystal's gap from 2.42 to 2.28 eV, and can move both band edges.", "The remaining notes are on the crystal's structure and ground state.", "The crystal's relaxation began in space group C2/c with 12 atoms in the primitive cell, and ended within 0.03 Å of the higher symmetry of space group I4_1/a.", "Without spin–orbit coupling, a wide gap in r²SCAN of an oxide of Bi is typically within about 10% of the measured edge of absorption."]}, "run_times": {"this_property": ["The learned potential PET-OMat, first guess at the structure, which DFT may not use (12 atoms): 7 s on 4 vCPUs (Intel Xeon).", "The learned potential PET-OMat, screening and relaxations of candidate slabs, 3 runs (at most 128 atoms): from 1.7 min (1 face) to 7.8 min (13 faces) on 16 vCPUs (AMD EPYC), summing to 11 min.", "r²SCAN relaxation in a fixed cell (24 atoms, 16 k-points, cell with vacuum, 6 steps): 22 s on 4 vCPUs (AMD EPYC 9R45).", "r²SCAN relaxation in a fixed cell, 4 runs (cell with vacuum): from 28 s (36 atoms, 16 k-points, 7 steps) to 43 s (72 atoms, 9 k-points, 9 steps) on 16 vCPUs (AMD EPYC), summing to 2.2 min.", "r²SCAN relaxation in a fixed cell (36 atoms, 12 k-points, cell with vacuum, 7 steps): 4 s on one H100 GPU.", "r²SCAN single point, 9 runs: from 6 s (12 atoms, 72 k-points) to 59 s (48 atoms, 9 k-points, cell with vacuum) on 4 vCPUs, summing to 3.0 min.", "r²SCAN single point, 3 runs (cell with vacuum): from 15 s (48 atoms, 4 k-points) to 26 s (72 atoms, 9 k-points) on 16 vCPUs (AMD EPYC), summing to 58 s.", "r²SCAN single point with band energies, 3 runs (cell with vacuum): from 23 s (36 atoms, 16 k-points, bands at 38 k-points) to 43 s (60 atoms, 12 k-points, bands at 29 k-points) on 16 vCPUs (AMD EPYC), summing to 1.8 min.", "r²SCAN single point with band energies, 2 runs (12 atoms, bands at 1 k-point): 5 s (75 k-points) and 5 s (4×4×4 k-mesh) on 4 vCPUs (AMD EPYC).", "HSE06 single point with band energies (12 atoms, 75 k-points, bands at 5 k-points): 16 s on 16 vCPUs (AMD EPYC).", "HSE06 single point, 3 runs (cell with vacuum): from 86 s (24 atoms, 9 k-points) to 9.8 min (48 atoms, 4 k-points) on 16 vCPUs (AMD EPYC), summing to 17 min.", "Together these used 9.2 vCPU-hours and 4 s of an H100.", "These runs were for 3 cuts of its faces together."]}}